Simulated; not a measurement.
{"formula": "AcFe2PaO8", "space_group": "I-4m2", "property": "magnetic ordering temperature, exchange couplings and magnons", "method": {"name": "r²SCAN+U (U = 2.5 eV on Fe) fit to collinear orders' energies, with a classical Monte Carlo", "program": "The DFT code and UppASD 6.0.2", "known_error": "On oxides and fluorides with a U it was mostly too low, and came within a quarter of the measured ordering temperature for 7 of 9 in our first test but only 1 of 11 in a second, where it gave 0.1 to 2 times the measured one, and it was far too high for a ferromagnetic iodide."}, "notes": ["These values belong to the calculated collinear order, which may well not be the real one, and another order would have others.", "The couplings are from the energies of collinear orders, with the relaxed crystal held. 14 runs were made, in cells of up to 24 atoms. The k-meshes have 48 to 125 points.", "The model leaves out anisotropy, which can hold a collinear order against a small gain.", "The Curie–Weiss temperature is much rougher than an ordering temperature, and can have the wrong sign where couplings compete.", "A coupling's neighbours are the number of such pairs that an atom of its first site has, on average.", "With a U the couplings and magnons may still be too strong. Classical spins order too low, which can hide that in the temperature.", "An element's sites are numbered as they come in the structure.", "The values leave out spin–orbit coupling.", "The remaining notes are on the crystal's structure and ground state.", "Few compounds of Pa have been made, so a missing competing phase is likelier than usual.", "In our tests on oxides, the gap in r²SCAN with a U missed measured ones by 0.5 eV on average, and was about as often too wide as too narrow.", "With spin–orbit coupling a gap in r²SCAN+U is usually too narrow, so it needn't be nearer the real one than the gap without.", "r²SCAN+U can choose the wrong magnetic order, or give one to a crystal that really has none."], "caution": "Some of these results are doubtful; see the notes after them.", "values": {"neel_temperature_K": null, "mean_field_temperature_K": null, "curie_weiss_temperature_K": -0.18, "model_keeps_the_order": false, "magnon_bandwidth_meV": null, "mean_spins_with_what_they_induce_μB": {"Fe1": 5.0, "Fe2": 3.0}, "chief_couplings": [{"pair": "Fe1–Fe2", "distance_Å": 3.99, "neighbours": 4, "spins": "75% opposed", "J_meV": -0.34}, {"pair": "Fe1–Fe2", "distance_Å": 6.19, "neighbours": 4, "spins": "25% opposed", "J_meV": 2.6}, {"pair": "Fe1–Fe1", "distance_Å": 6.12, "neighbours": 8, "spins": "half opposed", "J_meV": -0.45}, {"pair": "Fe2–Fe2", "distance_Å": 6.12, "neighbours": 8, "spins": "half opposed", "J_meV": 0.09}, {"pair": "Fe2–Fe2", "distance_Å": 6.69, "neighbours": 2, "spins": "opposed", "J_meV": -10.6}]}, "structure": {"cell": {"a": 7.25, "c": 6.691}, "sites": [["Fe", "2a", 0, 0, 0], ["Fe", "2c", 0, 0.5, 0.25], ["Ac", "2b", 0, 0, 0.5], ["Pa", "2d", 0, 0.5, 0.75], ["O", "8i", 0.2039, 0, 0.1792], ["O", "8i", 0.3341, 0, 0.5695]], "relaxed_in": "r²SCAN+U (U = 2.5 eV on Fe)", "starting_structure": "a calculated one from the Alexandria database"}, "ground_state": {"method": "r²SCAN+U", "program": "dft", "energy_above_hull_meV_per_atom": 183, "magnetic_order": "antiferromagnetic"}, "notes_on_the_results": {"notes": ["They are fitted to E = −Σ J e·e over pairs of unit vectors, so a positive J favours parallel spins. There are 7 couplings, out to 7.3 Å, which take in those of longer bonds. Of the couplings, 2 are too small to tell from none, and taken as none. The fit has no separate term for one bond within that reach, at 7.25 Å, so its coupling is either missing or taken in by others. The fit misses the energies by 0.08 meV per spin, where those energies span 19 meV per spin.", "All of one atom's couplings add up to: Fe1 +5.91, Fe2 +27.1 meV. In such a sum each counts as positive where it favours this order. In the model, parallel spins lie 9.7 meV per spin above this order, with the structure held.", "Cooled in UppASD, the model ends in a spiral or canted state, 1.8 meV per spin below this order. That gain is 18.0% of the cooled state's energy. In that state the Fe1–Fe1 pairs at 6.12 Å that are parallel in this order have a mean cosine of −0.22, and the Fe1–Fe2 pairs at 6.19 Å that are opposed in this order have a mean cosine of +0.90.", "In a classical Monte Carlo (UppASD) the cooled state orders at 43 K, against 93 K in mean field. Since that state isn't the collinear order that was calculated, neither of its temperatures is given as a value.", "With the same couplings, quantum spins that all had one S would have mean-field and Curie–Weiss temperatures (S + 1)/S times as large as these classical ones. But the model's moments differ in size, and if the real spins do too, no such factor holds."]}, "run_times": {"this_property": ["r²SCAN+U single point, 6 runs (24 atoms, spin-polarised): from 51 s (48 k-points) to 1.8 min (63 k-points) on 16 vCPUs, summing to 7.7 min.", "r²SCAN+U single point, 8 runs (spin-polarised): from 3.3 min (12 atoms, 5×5×5 k-mesh) to 7.8 min (24 atoms, 48 k-points) on 4 vCPUs (Intel Xeon), summing to 42 min.", "UppASD, classical Heisenberg Monte Carlo temperature scan with the model's ground state (4 spins and 34 couplings per cell, supercells of some thousands of spins): 23 s on 16 vCPUs (Intel Xeon).", "Together these used 5.0 vCPU-hours."]}}